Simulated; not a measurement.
{"formula": "LiSrAl3N4", "space_group": "P-1", "property": "the band gap in LAK, TASK, mTASK or HLE17, semilocal stand-ins for a hybrid", "method": {"name": "a meta-GGA made for gaps, starting from the crystal as relaxed in r²SCAN", "program": "VASP 6.6.1", "settings": {"functional": "TASK"}, "run_in": "TASK", "in_general": "Each meta-GGA is self-consistent on the ground state's structure and magnetic order, without spin–orbit coupling. Against measured gaps, our mean signed errors for s–p semiconductors and for insulators over 4.5 eV were: TASK +0.1 and −0.5 eV, mTASK +0.4 and +0.5, LAK −0.2 and −2.4, HLE17 −0.3 and −1.7, and r²SCAN −0.6 and −2.5. All were low for oxides with empty d shells, and TASK averaged −0.7 in oxides and fluorides. VASP gives the levels, and our own scripts find the band edges. Any check in GPAW calls Libxc through a wrapper of our own for LAK and HLE17, and makes some of its PAW files afresh."}, "structure": {"cell": {"a": 5.838, "b": 7.473, "c": 9.917, "alpha": 83.63, "beta": 76.83, "gamma": 79.59}, "sites": [["Li", "2i", 0.0313, 0.1738, 0.3881], ["Li", "2i", 0.2897, 0.3203, 0.8552], ["Sr", "2i", 0.4762, 0.1159, 0.1283], ["Sr", "2i", 0.4957, 0.366, 0.3727], ["Al", "2i", 0.031, 0.939, 0.1244], ["Al", "2i", 0.0524, 0.4543, 0.6232], ["Al", "2i", 0.0635, 0.7035, 0.8669], ["Al", "2i", 0.3216, 0.057, 0.6003], ["Al", "2i", 0.325, 0.5597, 0.1019], ["Al", "2i", 0.3318, 0.7915, 0.3525], ["N", "2i", 0.1144, 0.4171, 0.2202], ["N", "2i", 0.1263, 0.145, 0.9957], ["N", "2i", 0.1507, 0.6324, 0.4716], ["N", "2i", 0.1589, 0.9093, 0.7387], ["N", "2i", 0.3018, 0.7908, 0.1674], ["N", "2i", 0.331, 0.2952, 0.6438], ["N", "2i", 0.3373, 0.0228, 0.4117], ["N", "2i", 0.3488, 0.5686, 0.9075]], "relaxed_in": "r²SCAN", "starting_structure": "a calculated one from the Materials Project"}, "values": {"band_gap_in_TASK_in_eV": 4.3, "excess_of_the_least_direct_gap_over_the_band_gap_in_TASK_in_eV": 0.25}, "notes_on_the_results": {"notes": ["Band gap in TASK, by VASP, on the structure that r²SCAN gave: 4.30 eV, indirect, from a point near k = (0.13, 0.32, 0.5) to the zone-boundary point k = (0.5, 0.5, 0.5). The least direct gap is 4.55 eV, at a point near k = (0.24, 0.42, 0.55). Here k is in the reciprocal axes of the conventional cell.", "Band gap in r²SCAN itself, by our DFT code in the ground state: 3.45 eV, indirect, from a point near k = (0.13, 0.33, 0.5) to the zone-boundary point k = (0.5, 0.5, 0.5)."]}, "run_times": {"this_calculation": ["VASP, TASK ground state and band-edge search (36 atoms, 30 k-points): 28 min on 16 vCPUs (AMD EPYC)."]}}